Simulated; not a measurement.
{"material": "amorphous Ta₀.₈Nd₀.₂O₂.₃ on 4H-SiC", "family": "amorphous insulators on GaN and silicon carbide", "design": {"channel": "4H-SiC", "host": "Ta", "guest": "Nd", "share": 0.2, "nitrogen": 0}, "what": "one periodic stack of amorphous Ta₀.₈Nd₀.₂O₂.₃ and 4H-SiC(0001), with two interfaces", "formula": "Nd6Ta24C120H24O81Si120", "method": "Quenched from the melt with the learned potential PET-MAD, and partly relaxed in r²SCAN (our DFT code) with the channel's inner planes held. The barriers use this stack's line-up, HSE06 edges for the channel, and dielectric-dependent PBE0 edges for the vibrating glass. The channel is two mirrored halves, whose backs are capped with hydrogen and face each other across a gap.", "check_against_measurements": {"summary": "Barriers for holes were compared with 18 photoemission values from three groups, mostly of simple oxides on GaN. A change of insulator within one group's values was 0.63 eV off, against 1.03 eV for predicting no change, but among the metal oxides alone it was hardly better than predicting no change. Barriers for electrons failed the same check (1.6 eV off, no better than no change), and oxynitrides, the interface's own dipole and the other properties are unchecked.", "properties": {"barrier for holes": {"bar": "missed, with an error in a change of 0.63 eV, where 0.5 was allowed and predicting no change gives 1.03", "least_change_taken_as_resolved": "0.65 eV"}}, "failed": {"barrier for electrons": "an error in a change of 1.63 eV, against a bar of 0.50 and 1.60 for predicting no change"}}, "known_limit": "Against 12 measured cases on GaN and SiC, ten of this method's conduction edges were within about 0.8 eV, as often high as low. MgO's was about 3 eV too low, and that of an oxide of Al and Ti 1.5 eV too high. So a change in the barrier for electrons between insulators was no better than predicting none. Where our DFT code holds a lanthanide's 4f shell in the core, it uses pslibrary's PAW files with an added f projector. That projector was set by agreement with VASP, so a repeat in VASP isn't wholly independent.", "caveats": ["The learned potential treated Nd as La. DFT has Nd with its 4f shell in the core, so the edges leave out any 4f levels.", "By our own rule, a cell is partly crystallised if its cations' strongest Bragg peak is over half a perfect crystal's. Glassy ones have 0.15 to 0.4 of it, and some lie between.", "The hybrid's gaps of these glasses can miss those of real films by about 2 eV either way. Silica's is 9.9 eV against a measured 8.9 (Afanas'ev and Stesmans, 2000), and MgO's barriers on GaN are 2.3 eV for holes and 0.1 for electrons, against a measured 1.2 and 2.8 (Supardan and colleagues, 2019)."], "quench_ps": 14.1, "partly_crystallised": false, "strongest_bragg_peak_of_the_cations": 0.239, "barriers_ev": {"electrons": 0.368, "holes": 2.128}, "r2scan_gap_at_one_k_point_ev": 2.205, "largest_force_left_ev_angstrom": 0.253, "structure_from_learned_potential": {"lattice_angstrom": [[9.228, 5.328, 0.0], [-9.228, 5.328, 0.0], [0.0, 0.0, 45.278]], "sites_fractional": [["Si", 0.9978, 0.5006, 0.6048], ["Si", 0.165, 0.8367, 0.6041], ["Si", 0.9981, 0.0023, 0.6059], ["Si", 0.1631, 0.3353, 0.6049], ["Si", 0.3304, 0.669, 0.6056], ["Si", 0.3307, 0.1707, 0.6034], ["Si", 0.4968, 0.5002, 0.6076], ["Si", 0.6644, 0.836, 0.6073], ["Si", 0.4997, 0.0037, 0.6033], ["Si", 0.6648, 0.3344, 0.6051], ["Si", 0.8337, 0.6679, 0.6097], ["Si", 0.8305, 0.1656, 0.6045], ["C", 0.1647, 0.668, 0.5913], ["C", 0.3322, 0.0034, 0.5908], ["C", 0.1635, 0.1696, 0.5909], ["C", 0.3319, 0.5024, 0.5922], ["C", 0.4973, 0.8338, 0.5916], ["C", 0.4991, 0.3369, 0.5914], ["C", 0.6656, 0.6673, 0.5943], ["C", 0.8305, 0.9992, 0.5914], ["C", 0.6659, 0.1686, 0.5906], ["C", 0.8327, 0.5028, 0.5924], ["C", 0.997, 0.8336, 0.5923], ["C", 0.9975, 0.334, 0.5914], ["Si", 0.1662, 0.6667, 0.5496], ["Si", 0.3331, 0.0006, 0.5492], ["Si", 0.1657, 0.1672, 0.5494], ["Si", 0.3336, 0.5006, 0.55], ["Si", 0.4997, 0.8329, 0.5498], ["Si", 0.5001, 0.3347, 0.5497], ["Si", 0.6668, 0.6667, 0.5511], ["Si", 0.8326, 0.9993, 0.5499], ["Si", 0.6667, 0.167, 0.5493], ["Si", 0.8333, 0.5012, 0.5503], ["Si", 0.9985, 0.8327, 0.5503], ["Si", 0.9995, 0.3332, 0.5496], ["C", 0.1667, 0.5, 0.5358], ["C", 0.3333, 0.8333, 0.5358], ["C", 0.1667, 1.0, 0.5358], ["C", 0.3333, 0.3333, 0.5358], ["C", 0.5, 0.6667, 0.5358], ["C", 0.5, 0.1667, 0.5358], ["C", 0.6667, 0.5, 0.5358], ["C", 0.8333, 0.8333, 0.5358], ["C", 0.6667, 1.0, 0.5358], ["C", 0.8333, 0.3333, 0.5358], ["C", 0.0, 0.6667, 0.5358], ["C", 0.0, 0.1667, 0.5358], ["Si", 0.1667, 0.5, 0.494], ["Si", 0.3333, 0.8333, 0.494], ["Si", 0.1667, 1.0, 0.494], ["Si", 0.3333, 0.3333, 0.494], ["Si", 0.5, 0.6667, 0.494], ["Si", 0.5, 0.1667, 0.494], ["Si", 0.6667, 0.5, 0.494], ["Si", 0.8333, 0.8333, 0.494], ["Si", 0.6667, 1.0, 0.494], ["Si", 0.8333, 0.3333, 0.494], ["Si", 0.0, 0.6667, 0.494], ["Si", 0.0, 0.1667, 0.494], ["C", 0.1667, 0.6667, 0.4801], ["C", 0.3333, 0.0, 0.4801], ["C", 0.1667, 0.1667, 0.4801], ["C", 0.3333, 0.5, 0.4801], ["C", 0.5, 0.8333, 0.4801], ["C", 0.5, 0.3333, 0.4801], ["C", 0.6667, 0.6667, 0.4801], ["C", 0.8333, 0.0, 0.4801], ["C", 0.6667, 0.1667, 0.4801], ["C", 0.8333, 0.5, 0.4801], ["C", 0.0, 0.8333, 0.4801], ["C", 0.0, 0.3333, 0.4801], ["Si", 0.1667, 0.6667, 0.4384], ["Si", 0.3333, 0.0, 0.4384], ["Si", 0.1667, 0.1667, 0.4384], ["Si", 0.3333, 0.5, 0.4384], ["Si", 0.5, 0.8333, 0.4384], ["Si", 0.5, 0.3333, 0.4384], ["Si", 0.6667, 0.6667, 0.4384], ["Si", 0.8333, 0.0, 0.4384], ["Si", 0.6667, 0.1667, 0.4384], ["Si", 0.8333, 0.5, 0.4384], ["Si", 0.0, 0.8333, 0.4384], ["Si", 0.0, 0.3333, 0.4384], ["C", 1.0, 0.5, 0.4246], ["C", 0.1667, 0.8333, 0.4246], ["C", 0.0, 0.0, 0.4246], ["C", 0.1667, 0.3333, 0.4246], ["C", 0.3333, 0.6667, 0.4246], ["C", 0.3333, 0.1667, 0.4246], ["C", 0.5, 0.5, 0.4246], ["C", 0.6667, 0.8333, 0.4246], ["C", 0.5, 1.0, 0.4246], ["C", 0.6667, 0.3333, 0.4246], ["C", 0.8333, 0.6667, 0.4246], ["C", 0.8333, 0.1667, 0.4246], ["Si", 1.0, 0.5, 0.3828], ["Si", 0.1667, 0.8333, 0.3828], ["Si", 0.0, 0.0, 0.3828], ["Si", 0.1667, 0.3333, 0.3828], ["Si", 0.3333, 0.6667, 0.3828], ["Si", 0.3333, 0.1667, 0.3828], ["Si", 0.5, 0.5, 0.3828], ["Si", 0.6667, 0.8333, 0.3828], ["Si", 0.5, 1.0, 0.3828], ["Si", 0.6667, 0.3333, 0.3828], ["Si", 0.8333, 0.6667, 0.3828], ["Si", 0.8333, 0.1667, 0.3828], ["C", 0.1667, 0.6667, 0.3689], ["C", 0.3333, 0.0, 0.3689], ["C", 0.1667, 0.1667, 0.3689], ["C", 0.3333, 0.5, 0.3689], ["C", 0.5, 0.8333, 0.3689], ["C", 0.5, 0.3333, 0.3689], ["C", 0.6667, 0.6667, 0.3689], ["C", 0.8333, 0.0, 0.3689], ["C", 0.6667, 0.1667, 0.3689], ["C", 0.8333, 0.5, 0.3689], ["C", 0.0, 0.8333, 0.3689], ["C", 0.0, 0.3333, 0.3689], ["H", 0.1667, 0.6667, 0.3452], ["H", 0.3333, 0.0, 0.3452], ["H", 0.1667, 0.1667, 0.3452], ["H", 0.3333, 0.5, 0.3452], ["H", 0.5, 0.8333, 0.3452], ["H", 0.5, 0.3333, 0.3452], ["H", 0.6667, 0.6667, 0.3452], ["H", 0.8333, 0.0, 0.3452], ["H", 0.6667, 0.1667, 0.3452], ["H", 0.8333, 0.5, 0.3452], ["H", 0.0, 0.8333, 0.3452], ["H", 0.0, 0.3333, 0.3452], ["Si", 0.002, 0.5094, 0.9992], ["Si", 0.1681, 0.8381, 0.0005], ["Si", 0.0029, 0.0039, 0.9998], ["Si", 0.1627, 0.3343, 0.9986], ["Si", 0.3375, 0.6723, 0.999], ["Si", 0.3337, 0.1694, 0.0017], ["Si", 0.5035, 0.5025, 0.9997], ["Si", 0.6661, 0.8368, 0.9993], ["Si", 0.4975, 0.0002, 0.0006], ["Si", 0.6672, 0.3362, 0.001], ["Si", 0.8324, 0.6672, 0.0015], ["Si", 0.835, 0.1672, 0.0003], ["C", 0.1699, 0.6715, 0.0136], ["C", 0.3333, 0.0021, 0.0146], ["C", 0.1665, 0.1704, 0.0142], ["C", 0.3334, 0.5011, 0.0121], ["C", 0.5015, 0.8361, 0.0143], ["C", 0.5007, 0.3356, 0.0145], ["C", 0.6671, 0.6707, 0.0138], ["C", 0.8345, 0.0003, 0.0138], ["C", 0.6667, 0.1676, 0.0131], ["C", 0.8342, 0.502, 0.0147], ["C", 0.0001, 0.8356, 0.0138], ["C", 0.9992, 0.3387, 0.0131], ["Si", 0.1674, 0.6674, 0.0554], ["Si", 0.3332, 0.9999, 0.056], ["Si", 0.1664, 0.1676, 0.0557], ["Si", 0.3331, 0.4999, 0.0548], ["Si", 0.5002, 0.8336, 0.0556], ["Si", 0.5, 0.334, 0.0559], ["Si", 0.6665, 0.6677, 0.0556], ["Si", 0.8335, 0.9996, 0.0555], ["Si", 0.6668, 0.1667, 0.0554], ["Si", 0.8338, 0.5001, 0.0559], ["Si", 1.0, 0.8339, 0.0557], ["Si", 0.0, 0.3346, 0.0552], ["C", 0.1667, 0.5, 0.0694], ["C", 0.3333, 0.8333, 0.0694], ["C", 0.1667, 1.0, 0.0694], ["C", 0.3333, 0.3333, 0.0694], ["C", 0.5, 0.6667, 0.0694], ["C", 0.5, 0.1667, 0.0694], ["C", 0.6667, 0.5, 0.0694], ["C", 0.8333, 0.8333, 0.0694], ["C", 0.6667, 1.0, 0.0694], ["C", 0.8333, 0.3333, 0.0694], ["C", 0.0, 0.6667, 0.0694], ["C", 0.0, 0.1667, 0.0694], ["Si", 0.1667, 0.5, 0.1112], ["Si", 0.3333, 0.8333, 0.1112], ["Si", 0.1667, 1.0, 0.1112], ["Si", 0.3333, 0.3333, 0.1112], ["Si", 0.5, 0.6667, 0.1112], ["Si", 0.5, 0.1667, 0.1112], ["Si", 0.6667, 0.5, 0.1112], ["Si", 0.8333, 0.8333, 0.1112], ["Si", 0.6667, 1.0, 0.1112], ["Si", 0.8333, 0.3333, 0.1112], ["Si", 0.0, 0.6667, 0.1112], ["Si", 0.0, 0.1667, 0.1112], ["C", 0.1667, 0.6667, 0.1251], ["C", 0.3333, 0.0, 0.1251], ["C", 0.1667, 0.1667, 0.1251], ["C", 0.3333, 0.5, 0.1251], ["C", 0.5, 0.8333, 0.1251], ["C", 0.5, 0.3333, 0.1251], ["C", 0.6667, 0.6667, 0.1251], ["C", 0.8333, 0.0, 0.1251], ["C", 0.6667, 0.1667, 0.1251], ["C", 0.8333, 0.5, 0.1251], ["C", 0.0, 0.8333, 0.1251], ["C", 0.0, 0.3333, 0.1251], ["Si", 0.1667, 0.6667, 0.1668], ["Si", 0.3333, 0.0, 0.1668], ["Si", 0.1667, 0.1667, 0.1668], ["Si", 0.3333, 0.5, 0.1668], ["Si", 0.5, 0.8333, 0.1668], ["Si", 0.5, 0.3333, 0.1668], ["Si", 0.6667, 0.6667, 0.1668], ["Si", 0.8333, 0.0, 0.1668], ["Si", 0.6667, 0.1667, 0.1668], ["Si", 0.8333, 0.5, 0.1668], ["Si", 0.0, 0.8333, 0.1668], ["Si", 0.0, 0.3333, 0.1668], ["C", 1.0, 0.5, 0.1806], ["C", 0.1667, 0.8333, 0.1806], ["C", 0.0, 0.0, 0.1806], ["C", 0.1667, 0.3333, 0.1806], ["C", 0.3333, 0.6667, 0.1806], ["C", 0.3333, 0.1667, 0.1806], ["C", 0.5, 0.5, 0.1806], ["C", 0.6667, 0.8333, 0.1806], ["C", 0.5, 1.0, 0.1806], ["C", 0.6667, 0.3333, 0.1806], ["C", 0.8333, 0.6667, 0.1806], ["C", 0.8333, 0.1667, 0.1806], ["Si", 1.0, 0.5, 0.2224], ["Si", 0.1667, 0.8333, 0.2224], ["Si", 0.0, 0.0, 0.2224], ["Si", 0.1667, 0.3333, 0.2224], ["Si", 0.3333, 0.6667, 0.2224], ["Si", 0.3333, 0.1667, 0.2224], ["Si", 0.5, 0.5, 0.2224], ["Si", 0.6667, 0.8333, 0.2224], ["Si", 0.5, 1.0, 0.2224], ["Si", 0.6667, 0.3333, 0.2224], ["Si", 0.8333, 0.6667, 0.2224], ["Si", 0.8333, 0.1667, 0.2224], ["C", 0.1667, 0.6667, 0.2364], ["C", 0.3333, 0.0, 0.2364], ["C", 0.1667, 0.1667, 0.2364], ["C", 0.3333, 0.5, 0.2364], ["C", 0.5, 0.8333, 0.2364], ["C", 0.5, 0.3333, 0.2364], ["C", 0.6667, 0.6667, 0.2364], ["C", 0.8333, 0.0, 0.2364], ["C", 0.6667, 0.1667, 0.2364], ["C", 0.8333, 0.5, 0.2364], ["C", 0.0, 0.8333, 0.2364], ["C", 0.0, 0.3333, 0.2364], ["H", 0.1667, 0.6667, 0.26], ["H", 0.3333, 0.0, 0.26], ["H", 0.1667, 0.1667, 0.26], ["H", 0.3333, 0.5, 0.26], ["H", 0.5, 0.8333, 0.26], ["H", 0.5, 0.3333, 0.26], ["H", 0.6667, 0.6667, 0.26], ["H", 0.8333, 0.0, 0.26], ["H", 0.6667, 0.1667, 0.26], ["H", 0.8333, 0.5, 0.26], ["H", 0.0, 0.8333, 0.26], ["H", 0.0, 0.3333, 0.26], ["O", 0.1477, 0.8541, 0.7389], ["Ta", 0.97, 0.1468, 0.9347], ["O", 0.6652, 0.0533, 0.9151], ["O", 0.8729, 0.6419, 0.7558], ["O", 0.6408, 0.7795, 0.8809], ["Ta", 0.0741, 0.1525, 0.755], ["O", 0.511, 0.54, 0.7367], ["O", 0.1593, 0.849, 0.9639], ["Ta", 0.7858, 0.2387, 0.8839], ["O", 0.0671, 0.6243, 0.907], ["O", 0.2246, 0.971, 0.8436], ["O", 0.3913, 0.7078, 0.7296], ["Ta", 0.6993, 0.6616, 0.7513], ["O", 0.3166, 0.6718, 0.6428], ["Nd", 0.9004, 0.6164, 0.8647], ["O", 0.897, 0.8199, 0.8534], ["O", 0.1205, 0.5936, 0.75], ["Nd", 0.2084, 0.5211, 0.9254], ["Ta", 0.0029, 0.6971, 0.9365], ["O", 0.3617, 0.7869, 0.8451], ["O", 0.472, 0.3289, 0.6913], ["O", 0.476, 0.4874, 0.6443], ["O", 0.4699, 0.5846, 0.832], ["Ta", 0.3072, 0.3073, 0.6674], ["O", 0.8919, 0.4, 0.8614], ["O", 0.207, 0.7025, 0.6898], ["Ta", 0.2991, 0.8799, 0.8182], ["O", 0.075, 0.8757, 0.9151], ["O", 0.2804, 0.4654, 0.6888], ["O", 0.8412, 0.8172, 0.7857], ["O", 0.1596, 0.1834, 0.9184], ["Ta", 0.3367, 0.8774, 0.6671], ["O", 0.6954, 0.1902, 0.6922], ["Ta", 0.6567, 0.4773, 0.937], ["O", 0.6378, 0.4605, 0.8554], ["O", 0.7871, 0.9679, 0.6932], ["Ta", 0.2903, 0.789, 0.7443], ["O", 0.598, 0.3139, 0.8014], ["O", 0.9864, 0.2138, 0.7268], ["O", 0.6013, 0.5507, 0.7886], ["Ta", 0.4496, 0.6862, 0.8645], ["O", 0.2006, 0.1592, 0.6945], ["Nd", 0.7445, 0.4318, 0.6823], ["O", 0.3284, 0.1598, 0.9659], ["Ta", 0.9945, 0.3898, 0.7428], ["O", 0.8146, 0.1114, 0.8617], ["O", 0.5015, 0.4154, 0.9107], ["O", 0.5684, 0.2908, 0.7389], ["Ta", 0.694, 0.0419, 0.6713], ["O", 0.4846, 0.9877, 0.9644], ["O", 0.6679, 0.3489, 0.965], ["O", 0.531, 0.5078, 0.9641], ["O", 0.429, 0.0513, 0.8014], ["O", 0.1286, 0.031, 0.7908], ["O", 0.8304, 0.6542, 0.9652], ["Nd", 0.9621, 0.8982, 0.6839], ["O", 0.3696, 0.1108, 0.9072], ["O", 0.4985, 0.0038, 0.6399], ["Ta", 0.5106, 0.2721, 0.8838], ["O", 0.4162, 0.7702, 0.9074], ["O", 0.0025, 0.0093, 0.6413], ["O", 0.9342, 0.1065, 0.786], ["O", 0.0109, 0.4991, 0.6416], ["O", 0.6554, 0.8436, 0.9627], ["Ta", 0.3818, 0.1685, 0.7205], ["Ta", 0.5189, 0.4235, 0.821], ["O", 0.8228, 0.1598, 0.6404], ["O", 0.167, 0.3484, 0.6421], ["O", 0.8146, 0.3202, 0.7596], ["O", 0.3501, 0.6864, 0.9633], ["O", 0.9582, 0.29, 0.9123], ["O", 0.2792, 0.2131, 0.7482], ["O", 0.1029, 0.7698, 0.8021], ["Ta", 0.825, 0.9343, 0.8663], ["O", 0.0185, 0.0185, 0.9634], ["Nd", 0.539, 0.6804, 0.6882], ["O", 0.6623, 0.3324, 0.6406], ["Nd", 0.3712, 0.5552, 0.7742], ["O", 0.0451, 0.1026, 0.8484], ["O", 0.5021, 0.8841, 0.6863], ["Ta", 0.1483, 0.5178, 0.6712], ["O", 0.4257, 0.0286, 0.745], ["O", 0.8186, 0.6242, 0.9137], ["O", 0.6595, 0.0554, 0.7803], ["O", 0.6988, 0.8917, 0.8282], ["Ta", 0.2123, 0.0551, 0.9329], ["Ta", 0.5913, 0.1853, 0.7719], ["O", 0.3137, 0.5206, 0.8812], ["O", 0.3176, 0.3178, 0.806], ["Ta", 0.7483, 0.9432, 0.7897], ["O", 0.1844, 0.8483, 0.6403], ["O", 0.9946, 0.4371, 0.6999], ["O", 0.8399, 0.6662, 0.6459], ["O", 0.5939, 0.1731, 0.8659], ["O", 0.6316, 0.7987, 0.7604], ["O", 0.1395, 0.3248, 0.9626], ["O", 0.1299, 0.3659, 0.768], ["O", 0.3786, 0.2571, 0.8527], ["O", 0.3442, 0.7813, 0.7836], ["O", 0.6554, 0.8455, 0.643], ["Ta", 0.5437, 0.8944, 0.9362], ["Ta", 0.0175, 0.8264, 0.7707], ["O", 0.7515, 0.6905, 0.7096], ["O", 0.6926, 0.3449, 0.9087], ["O", 0.3209, 0.1842, 0.6393], ["O", 0.8834, 0.9929, 0.9073], ["O", 0.9869, 0.9627, 0.74], ["Ta", 0.1998, 0.1274, 0.8283], ["O", 0.0129, 0.5446, 0.9632], ["O", 0.3259, 0.0081, 0.6918], ["O", 0.8438, 0.1505, 0.9648]]}, "structure_after_r2scan": {"lattice_angstrom": [[9.228, 5.328, 0.0], [-9.228, 5.328, 0.0], [0.0, 0.0, 45.278]], "sites_fractional": [["Si", 0.9971, 0.4976, 0.6049], ["Si", 0.1644, 0.8338, 0.6043], ["Si", 0.9969, 0.9995, 0.6056], ["Si", 0.1629, 0.3321, 0.6051], ["Si", 0.3295, 0.6655, 0.6047], ["Si", 0.3295, 0.1679, 0.6038], ["Si", 0.4963, 0.4974, 0.6081], ["Si", 0.6628, 0.8322, 0.6064], ["Si", 0.4992, 0.0004, 0.6034], ["Si", 0.6647, 0.3323, 0.6054], ["Si", 0.8338, 0.6666, 0.609], ["Si", 0.8291, 0.162, 0.6047], ["C", 0.1636, 0.6656, 0.5913], ["C", 0.3317, 0.0011, 0.5912], ["C", 0.1631, 0.1671, 0.591], ["C", 0.3315, 0.4994, 0.5923], ["C", 0.4964, 0.8313, 0.5912], ["C", 0.4982, 0.3341, 0.5918], ["C", 0.6646, 0.6643, 0.5941], ["C", 0.8296, 0.9968, 0.5912], ["C", 0.6652, 0.1663, 0.5909], ["C", 0.8324, 0.5006, 0.5924], ["C", 0.9975, 0.832, 0.5921], ["C", 0.9967, 0.3309, 0.5917], ["Si", 0.1658, 0.6663, 0.5495], ["Si", 0.333, 0.0004, 0.5494], ["Si", 0.1657, 0.1669, 0.5495], ["Si", 0.3336, 0.5, 0.5501], ["Si", 0.4995, 0.8326, 0.5496], ["Si", 0.4999, 0.3342, 0.55], ["Si", 0.6664, 0.6658, 0.551], ["Si", 0.8325, 0.9989, 0.5498], ["Si", 0.6665, 0.1666, 0.5495], ["Si", 0.8333, 0.5007, 0.5503], ["Si", 0.9988, 0.8325, 0.5502], ["Si", 0.9993, 0.3325, 0.5497], ["C", 0.1667, 0.5, 0.5358], ["C", 0.3333, 0.8333, 0.5358], ["C", 0.1667, 1.0, 0.5358], ["C", 0.3333, 0.3333, 0.5358], ["C", 0.5, 0.6667, 0.5358], ["C", 0.5, 0.1667, 0.5358], ["C", 0.6667, 0.5, 0.5358], ["C", 0.8333, 0.8333, 0.5358], ["C", 0.6667, 1.0, 0.5358], ["C", 0.8333, 0.3333, 0.5358], ["C", 0.0, 0.6667, 0.5358], ["C", 0.0, 0.1667, 0.5358], ["Si", 0.1667, 0.5, 0.494], ["Si", 0.3333, 0.8333, 0.494], ["Si", 0.1667, 1.0, 0.494], ["Si", 0.3333, 0.3333, 0.494], ["Si", 0.5, 0.6667, 0.494], ["Si", 0.5, 0.1667, 0.494], ["Si", 0.6667, 0.5, 0.494], ["Si", 0.8333, 0.8333, 0.494], ["Si", 0.6667, 1.0, 0.494], ["Si", 0.8333, 0.3333, 0.494], ["Si", 0.0, 0.6667, 0.494], ["Si", 0.0, 0.1667, 0.494], ["C", 0.1667, 0.6667, 0.4801], ["C", 0.3333, 0.0, 0.4801], ["C", 0.1667, 0.1667, 0.4801], ["C", 0.3333, 0.5, 0.4801], ["C", 0.5, 0.8333, 0.4801], ["C", 0.5, 0.3333, 0.4801], ["C", 0.6667, 0.6667, 0.4801], ["C", 0.8333, 0.0, 0.4801], ["C", 0.6667, 0.1667, 0.4801], ["C", 0.8333, 0.5, 0.4801], ["C", 0.0, 0.8333, 0.4801], ["C", 0.0, 0.3333, 0.4801], ["Si", 0.1667, 0.6667, 0.4384], ["Si", 0.3333, 0.0, 0.4384], ["Si", 0.1667, 0.1667, 0.4384], ["Si", 0.3333, 0.5, 0.4384], ["Si", 0.5, 0.8333, 0.4384], ["Si", 0.5, 0.3333, 0.4384], ["Si", 0.6667, 0.6667, 0.4384], ["Si", 0.8333, 0.0, 0.4384], ["Si", 0.6667, 0.1667, 0.4384], ["Si", 0.8333, 0.5, 0.4384], ["Si", 0.0, 0.8333, 0.4384], ["Si", 0.0, 0.3333, 0.4384], ["C", 1.0, 0.5, 0.4246], ["C", 0.1667, 0.8333, 0.4246], ["C", 0.0, 0.0, 0.4246], ["C", 0.1667, 0.3333, 0.4246], ["C", 0.3333, 0.6667, 0.4246], ["C", 0.3333, 0.1667, 0.4246], ["C", 0.5, 0.5, 0.4246], ["C", 0.6667, 0.8333, 0.4246], ["C", 0.5, 1.0, 0.4246], ["C", 0.6667, 0.3333, 0.4246], ["C", 0.8333, 0.6667, 0.4246], ["C", 0.8333, 0.1667, 0.4246], ["Si", 1.0, 0.5, 0.3828], ["Si", 0.1667, 0.8333, 0.3828], ["Si", 0.0, 0.0, 0.3828], ["Si", 0.1667, 0.3333, 0.3828], ["Si", 0.3333, 0.6667, 0.3828], ["Si", 0.3333, 0.1667, 0.3828], ["Si", 0.5, 0.5, 0.3828], ["Si", 0.6667, 0.8333, 0.3828], ["Si", 0.5, 1.0, 0.3828], ["Si", 0.6667, 0.3333, 0.3828], ["Si", 0.8333, 0.6667, 0.3828], ["Si", 0.8333, 0.1667, 0.3828], ["C", 0.1667, 0.6667, 0.3689], ["C", 0.3333, 0.0, 0.3689], ["C", 0.1667, 0.1667, 0.3689], ["C", 0.3333, 0.5, 0.3689], ["C", 0.5, 0.8333, 0.3689], ["C", 0.5, 0.3333, 0.3689], ["C", 0.6667, 0.6667, 0.3689], ["C", 0.8333, 0.0, 0.3689], ["C", 0.6667, 0.1667, 0.3689], ["C", 0.8333, 0.5, 0.3689], ["C", 0.0, 0.8333, 0.3689], ["C", 0.0, 0.3333, 0.3689], ["H", 0.1667, 0.6667, 0.3452], ["H", 0.3333, 0.0, 0.3452], ["H", 0.1667, 0.1667, 0.3452], ["H", 0.3333, 0.5, 0.3452], ["H", 0.5, 0.8333, 0.3452], ["H", 0.5, 0.3333, 0.3452], ["H", 0.6667, 0.6667, 0.3452], ["H", 0.8333, 0.0, 0.3452], ["H", 0.6667, 0.1667, 0.3452], ["H", 0.8333, 0.5, 0.3452], ["H", 0.0, 0.8333, 0.3452], ["H", 0.0, 0.3333, 0.3452], ["Si", 0.0039, 0.5065, 0.9995], ["Si", 0.1696, 0.8358, 0.0009], ["Si", 0.0041, 0.001, 0.0003], ["Si", 0.165, 0.3325, 0.9979], ["Si", 0.3379, 0.6695, 0.9988], ["Si", 0.3352, 0.1673, 0.0016], ["Si", 0.5056, 0.5006, 0.9994], ["Si", 0.6676, 0.8339, 0.9997], ["Si", 0.4986, 0.9976, 0.0], ["Si", 0.6689, 0.3329, 0.0009], ["Si", 0.8347, 0.6654, 0.0018], ["Si", 0.8374, 0.1645, 0.9995], ["C", 0.1713, 0.6695, 0.0137], ["C", 0.3352, 0.0005, 0.0145], ["C", 0.1682, 0.1689, 0.0139], ["C", 0.3354, 0.4993, 0.0117], ["C", 0.5023, 0.8339, 0.0141], ["C", 0.5024, 0.3338, 0.0142], ["C", 0.6686, 0.6683, 0.0137], ["C", 0.8356, 0.9982, 0.0138], ["C", 0.6686, 0.1649, 0.0126], ["C", 0.8353, 0.4993, 0.0146], ["C", 0.0018, 0.8336, 0.0141], ["C", 0.001, 0.3362, 0.0127], ["Si", 0.1677, 0.6671, 0.0554], ["Si", 0.3336, 0.9995, 0.0559], ["Si", 0.1667, 0.1675, 0.0555], ["Si", 0.3334, 0.4995, 0.0546], ["Si", 0.5002, 0.8332, 0.0555], ["Si", 0.5002, 0.3336, 0.0557], ["Si", 0.6667, 0.6672, 0.0555], ["Si", 0.8336, 0.9993, 0.0555], ["Si", 0.6671, 0.1661, 0.0552], ["Si", 0.8339, 0.4995, 0.0559], ["Si", 0.0002, 0.8335, 0.0558], ["Si", 0.0001, 0.334, 0.055], ["C", 0.1667, 0.5, 0.0694], ["C", 0.3333, 0.8333, 0.0694], ["C", 0.1667, 1.0, 0.0694], ["C", 0.3333, 0.3333, 0.0694], ["C", 0.5, 0.6667, 0.0694], ["C", 0.5, 0.1667, 0.0694], ["C", 0.6667, 0.5, 0.0694], ["C", 0.8333, 0.8333, 0.0694], ["C", 0.6667, 1.0, 0.0694], ["C", 0.8333, 0.3333, 0.0694], ["C", 0.0, 0.6667, 0.0694], ["C", 0.0, 0.1667, 0.0694], ["Si", 0.1667, 0.5, 0.1112], ["Si", 0.3333, 0.8333, 0.1112], ["Si", 0.1667, 1.0, 0.1112], ["Si", 0.3333, 0.3333, 0.1112], ["Si", 0.5, 0.6667, 0.1112], ["Si", 0.5, 0.1667, 0.1112], ["Si", 0.6667, 0.5, 0.1112], ["Si", 0.8333, 0.8333, 0.1112], ["Si", 0.6667, 1.0, 0.1112], ["Si", 0.8333, 0.3333, 0.1112], ["Si", 0.0, 0.6667, 0.1112], ["Si", 0.0, 0.1667, 0.1112], ["C", 0.1667, 0.6667, 0.1251], ["C", 0.3333, 0.0, 0.1251], ["C", 0.1667, 0.1667, 0.1251], ["C", 0.3333, 0.5, 0.1251], ["C", 0.5, 0.8333, 0.1251], ["C", 0.5, 0.3333, 0.1251], ["C", 0.6667, 0.6667, 0.1251], ["C", 0.8333, 0.0, 0.1251], ["C", 0.6667, 0.1667, 0.1251], ["C", 0.8333, 0.5, 0.1251], ["C", 0.0, 0.8333, 0.1251], ["C", 0.0, 0.3333, 0.1251], ["Si", 0.1667, 0.6667, 0.1668], ["Si", 0.3333, 0.0, 0.1668], ["Si", 0.1667, 0.1667, 0.1668], ["Si", 0.3333, 0.5, 0.1668], ["Si", 0.5, 0.8333, 0.1668], ["Si", 0.5, 0.3333, 0.1668], ["Si", 0.6667, 0.6667, 0.1668], ["Si", 0.8333, 0.0, 0.1668], ["Si", 0.6667, 0.1667, 0.1668], ["Si", 0.8333, 0.5, 0.1668], ["Si", 0.0, 0.8333, 0.1668], ["Si", 0.0, 0.3333, 0.1668], ["C", 1.0, 0.5, 0.1806], ["C", 0.1667, 0.8333, 0.1806], ["C", 0.0, 0.0, 0.1806], ["C", 0.1667, 0.3333, 0.1806], ["C", 0.3333, 0.6667, 0.1806], ["C", 0.3333, 0.1667, 0.1806], ["C", 0.5, 0.5, 0.1806], ["C", 0.6667, 0.8333, 0.1806], ["C", 0.5, 1.0, 0.1806], ["C", 0.6667, 0.3333, 0.1806], ["C", 0.8333, 0.6667, 0.1806], ["C", 0.8333, 0.1667, 0.1806], ["Si", 1.0, 0.5, 0.2224], ["Si", 0.1667, 0.8333, 0.2224], ["Si", 0.0, 0.0, 0.2224], ["Si", 0.1667, 0.3333, 0.2224], ["Si", 0.3333, 0.6667, 0.2224], ["Si", 0.3333, 0.1667, 0.2224], ["Si", 0.5, 0.5, 0.2224], ["Si", 0.6667, 0.8333, 0.2224], ["Si", 0.5, 1.0, 0.2224], ["Si", 0.6667, 0.3333, 0.2224], ["Si", 0.8333, 0.6667, 0.2224], ["Si", 0.8333, 0.1667, 0.2224], ["C", 0.1667, 0.6667, 0.2364], ["C", 0.3333, 0.0, 0.2364], ["C", 0.1667, 0.1667, 0.2364], ["C", 0.3333, 0.5, 0.2364], ["C", 0.5, 0.8333, 0.2364], ["C", 0.5, 0.3333, 0.2364], ["C", 0.6667, 0.6667, 0.2364], ["C", 0.8333, 0.0, 0.2364], ["C", 0.6667, 0.1667, 0.2364], ["C", 0.8333, 0.5, 0.2364], ["C", 0.0, 0.8333, 0.2364], ["C", 0.0, 0.3333, 0.2364], ["H", 0.1667, 0.6667, 0.26], ["H", 0.3333, 0.0, 0.26], ["H", 0.1667, 0.1667, 0.26], ["H", 0.3333, 0.5, 0.26], ["H", 0.5, 0.8333, 0.26], ["H", 0.5, 0.3333, 0.26], ["H", 0.6667, 0.6667, 0.26], ["H", 0.8333, 0.0, 0.26], ["H", 0.6667, 0.1667, 0.26], ["H", 0.8333, 0.5, 0.26], ["H", 0.0, 0.8333, 0.26], ["H", 0.0, 0.3333, 0.26], ["O", 0.1823, 0.8321, 0.738], ["Ta", 0.9734, 0.1305, 0.9343], ["O", 0.668, 0.0336, 0.9152], ["O", 0.8918, 0.6141, 0.7518], ["O", 0.6501, 0.7541, 0.8779], ["Ta", 0.0939, 0.1296, 0.7424], ["O", 0.5238, 0.5165, 0.7354], ["O", 0.1624, 0.8447, 0.964], ["Ta", 0.7944, 0.2127, 0.8825], ["O", 0.0597, 0.6081, 0.9076], ["O", 0.2376, 0.9406, 0.8417], ["O", 0.4148, 0.6873, 0.7283], ["Ta", 0.7157, 0.6337, 0.7498], ["O", 0.3149, 0.665, 0.6421], ["Nd", 0.8832, 0.5697, 0.8691], ["O", 0.9132, 0.788, 0.8563], ["O", 0.1491, 0.5689, 0.7504], ["Nd", 0.204, 0.5124, 0.9259], ["Ta", 0.0011, 0.6896, 0.9374], ["O", 0.3694, 0.7534, 0.8454], ["O", 0.477, 0.3071, 0.6915], ["O", 0.4771, 0.4844, 0.645], ["O", 0.471, 0.5518, 0.832], ["Ta", 0.3107, 0.2977, 0.6695], ["O", 0.8943, 0.3692, 0.8584], ["O", 0.2103, 0.6872, 0.6898], ["Ta", 0.3175, 0.8522, 0.8176], ["O", 0.0745, 0.8651, 0.9156], ["O", 0.2903, 0.4612, 0.6887], ["O", 0.8628, 0.7859, 0.7824], ["O", 0.1637, 0.1669, 0.9186], ["Ta", 0.3362, 0.8608, 0.6669], ["O", 0.6796, 0.1645, 0.6918], ["Ta", 0.6523, 0.4628, 0.937], ["O", 0.637, 0.4317, 0.8556], ["O", 0.7818, 0.9369, 0.6918], ["Ta", 0.3172, 0.7635, 0.746], ["O", 0.6117, 0.2898, 0.8016], ["O", 0.9738, 0.1861, 0.7226], ["O", 0.6114, 0.5265, 0.7875], ["Ta", 0.4515, 0.6525, 0.8657], ["O", 0.1792, 0.1596, 0.6959], ["Nd", 0.7493, 0.4112, 0.6833], ["O", 0.3333, 0.158, 0.9658], ["Ta", 0.0109, 0.3682, 0.7406], ["O", 0.8227, 0.0845, 0.8611], ["O", 0.4983, 0.3834, 0.9108], ["O", 0.6063, 0.2804, 0.7397], ["Ta", 0.6924, 0.0208, 0.6709], ["O", 0.4854, 0.9815, 0.9637], ["O", 0.6698, 0.3396, 0.9645], ["O", 0.5347, 0.5038, 0.9634], ["O", 0.4541, 0.0213, 0.801], ["O", 0.1503, 0.9909, 0.7894], ["O", 0.8364, 0.6529, 0.9655], ["Nd", 0.956, 0.8697, 0.6799], ["O", 0.3738, 0.0863, 0.9076], ["O", 0.4975, 0.9928, 0.6401], ["Ta", 0.5162, 0.2454, 0.8834], ["O", 0.425, 0.748, 0.907], ["O", 0.0003, 0.004, 0.6409], ["O", 0.9692, 0.08, 0.7773], ["O", 0.0113, 0.4933, 0.6417], ["O", 0.6572, 0.8356, 0.9628], ["Ta", 0.4259, 0.1512, 0.7212], ["Ta", 0.5245, 0.3957, 0.8201], ["O", 0.8185, 0.1493, 0.6408], ["O", 0.1692, 0.3438, 0.6424], ["O", 0.8412, 0.3019, 0.7615], ["O", 0.3486, 0.6803, 0.9628], ["O", 0.9672, 0.2761, 0.9109], ["O", 0.3002, 0.1732, 0.7452], ["O", 0.1319, 0.7407, 0.7976], ["Ta", 0.8397, 0.9064, 0.865], ["O", 0.019, 0.01, 0.9638], ["Nd", 0.5518, 0.6674, 0.6877], ["O", 0.6649, 0.331, 0.6407], ["Nd", 0.3861, 0.5245, 0.7729], ["O", 0.0506, 0.0665, 0.8445], ["O", 0.5007, 0.8638, 0.6857], ["Ta", 0.1531, 0.5059, 0.6699], ["O", 0.4658, 0.0122, 0.745], ["O", 0.8138, 0.6129, 0.9146], ["O", 0.6923, 0.0377, 0.781], ["O", 0.7456, 0.8759, 0.8248], ["Ta", 0.2197, 0.0421, 0.9335], ["Ta", 0.6223, 0.1654, 0.773], ["O", 0.3163, 0.4916, 0.8842], ["O", 0.3298, 0.2895, 0.8035], ["Ta", 0.7851, 0.9254, 0.7858], ["O", 0.1828, 0.8413, 0.6408], ["O", 0.9969, 0.423, 0.6994], ["O", 0.8434, 0.6695, 0.6452], ["O", 0.5976, 0.1431, 0.8665], ["O", 0.6649, 0.7845, 0.756], ["O", 0.1464, 0.3245, 0.9617], ["O", 0.1623, 0.3367, 0.7586], ["O", 0.3881, 0.2252, 0.8507], ["O", 0.3767, 0.7504, 0.7844], ["O", 0.651, 0.837, 0.6422], ["Ta", 0.5413, 0.8791, 0.9369], ["Ta", 0.0416, 0.7986, 0.7675], ["O", 0.7578, 0.6549, 0.7066], ["O", 0.7066, 0.3367, 0.9061], ["O", 0.3178, 0.1781, 0.6401], ["O", 0.8896, 0.9786, 0.9067], ["O", 0.0088, 0.9285, 0.7349], ["Ta", 0.2098, 0.0938, 0.8255], ["O", 0.0169, 0.5396, 0.9633], ["O", 0.3337, 0.9993, 0.6914], ["O", 0.8499, 0.1455, 0.964]]}, "definitions": "The barrier for holes is the channel's valence edge less the insulator's, and that for electrons is the insulator's conduction edge less the channel's. By our own rule, the glass's valence edge passes over one filled level for every 20 anions, which in oxides usually puts it 0.2 to 0.7 eV under the highest, and with nitrogen can put it further. Its conduction edge passes over up to as many empty levels that are spread over fewer than ten atoms.", "run_times": ["r²SCAN and HSE06 on the channel's crystal in our DFT code (8 atoms): 8 s on 16 vCPUs (Intel Xeon).", "melt, quench and vibrations of the glass with PET-MAD, 6 runs (99 atoms): 1,035 to 1,217 s each on 4 vCPUs (Intel Xeon).", "r²SCAN relaxation of the glass in our DFT code, 6 runs (99 atoms): 221 to 870 s each on 16 vCPUs (AMD EPYC, Intel Xeon).", "levels of the glass in our DFT code, once with HSE06 and twice with dielectric-dependent PBE0, 6 runs (99 atoms): 238 to 509 s each on 16 vCPUs (AMD EPYC, Intel Xeon).", "melt and quench of the insulator on the channel with PET-MAD, 10 runs (279 atoms): 1,312 to 2,189 s each on 16 vCPUs (AMD EPYC).", "r²SCAN relaxation of the stack in our DFT code, 10 runs (375 atoms): 216 to 638 s each on 16 vCPUs (AMD EPYC, Intel Xeon)."]}